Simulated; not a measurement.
{"material": "Pm-3m NiAl(110) on Im-3m Mo(110)", "family": "joints between two conductors", "design": {"substrate": "Mo", "film": "NiAl", "fit": 1}, "method": "One abrupt interface between two stoichiometric slabs in vacuum, at 0 K, with the film strained to the substrate. Indices are on the axes of each space group's standard setting. Each crystal was relaxed beforehand in r²SCAN+rVV10 in VASP. The learned potential PET-MAD ranked its faces and endings, and with D3 chose the arrangement, and but for magnetic metals and some other magnets set the film's thinning and inner displacements and each slab's far face, which DFT holds as they are. r²SCAN+rVV10 in our DFT code (PAW, 480 eV, dipole correction) relaxed up to 6 Å on each side of the interface, and the same atoms of each slab alone, for up to three pairs of endings. The values are those of the pair with the highest work of separation less the cost of its two cuts, which is the potential's less what the bare slabs gain in DFT.", "check_against_measurements": {"summary": "The works were compared with published values for 30 pairs. The 6 pairs of solid elements, whose values rest on estimated surface energies, were 0.27 J/m² off (root mean square), but the 24 of a metal on a carbide, nitride or boride, mostly measured as liquid drops and then raised by 28% (the median by which the solid metals' calculated surface energies exceed their liquids' measured surface tensions), were 1.3 J/m² too high on average, and their differences hardly beat predicting none (1.15 against 1.26 J/m²). The work functions of 41 faces, nearly all of elements, were 0.31 eV off, and 0.11 eV too low on average. Works between other compounds, and the distance, are unchecked. About a fifth of the library was added after this comparison: most of its magnets, ordered alloys and semimetals, every crystal of over 24 atoms, and those with Pr, Nd or a noble gas.", "properties": {"work of separation": {"bar": "missed, with an error in a change of 1.18 J/m², against a bar of 0.45 and 1.44 for predicting no change", "least_change_taken_as_resolved": "1.45 J/m²"}, "contact potential": {"bar": "missed, with an error in a change of 0.41 eV, against a bar of 0.30 and 0.82 for predicting no change", "least_change_taken_as_resolved": "0.45 eV"}}}, "warnings": ["Nothing tests how far the two crystals would react in time, or whether this interface could be grown. Other faces, endings or oxygen contents can give very different values."], "substrate": {"formula": "Mo", "space_group": "Im-3m", "lattice_lengths_A": [3.149, 3.149, 3.149], "face": "(110)", "cells_in_the_ending": 1, "outer_planes_before_relaxing": "Mo, Mo at 2.2 Å", "bare_work_function_eV": 4.67}, "film": {"formula": "NiAl", "space_group": "Pm-3m", "lattice_lengths_A": [2.857, 2.857, 2.857], "face": "(110)", "cells_in_the_ending": 1, "outer_planes_before_relaxing": "NiAl, NiAl at 2.0 Å", "on_the_relaxed_bare_face": "each element's outermost atom lies at a depth of 0.0 Å for Al and 0.3 Å for Ni", "note": "The lattice lengths are the unstrained crystal's, and the bare levels the strained film's.", "bare_work_function_eV": 4.75}, "fit": "2 cells of NiAl(110) on 3 of Mo(110), with [001] along [1-1-1], in 21.0 Å² and 42 atoms; the film is strained by −4.6% and −4.6% in the plane and +2.6% along its normal", "values": {"work_of_separation_J_per_m2": 4.2, "shortest_distance_across_A": 2.59, "contact_potential_eV": 0.09}, "standard_errors": {}, "definitions": {"work_of_separation_J_per_m2": "The energy to part the interface into two relaxed slabs, with the film still strained.", "shortest_distance_across_A": "The shortest distance between an atom of the substrate and one of the film.", "contact_potential_eV": "The film's work function less the substrate's, on the bare faces that join."}, "search": ["the learned potential PET-MAD, with D3's dispersion, relaxed 32 placings, and has a work of separation of 4.41 J/m² for this one", "NiAl ends, before relaxing and in one cell of its face, in NiAl, NiAl at 2.0 Å"], "other_endings": [], "bonding": "shortest distance across 2.59 Å (Ni–Mo, the film's atom first); contacts within 1.17 times their covalent radii and 0.7 Å of both atoms' shortest: Ni–Mo 28.5 per nm² at 2.59–2.98 Å, Al–Mo 19.0 per nm² at 2.69–2.71 Å", "structure": {"cell_A": [[2.727, 0.0, 0.0], [0.0, 7.713, 0.0], [0.0, 0.0, 38.4]], "symbols": "Mo Mo Mo Mo Mo Mo Mo Mo Mo Mo Mo Mo Mo Mo Mo Mo Mo Mo Ni Al Ni Al Ni Al Ni Al Ni Al Ni Al Ni Al Ni Al Ni Al Ni Al Ni Al Ni Al", "substrate_atoms": 18, "positions_from_the_learned_potential_A": [[0.91, 1.29, 7.35], [2.73, 7.71, 9.47], [0.91, 1.29, 11.7], [0.0, 7.71, 13.91], [0.91, 1.28, 16.13], [2.68, 7.68, 18.31], [2.73, 3.86, 7.35], [1.82, 2.57, 9.47], [0.0, 3.86, 11.7], [1.82, 2.57, 13.91], [2.72, 3.85, 16.14], [1.86, 2.61, 18.31], [1.82, 6.43, 7.35], [0.91, 5.14, 9.47], [1.82, 6.43, 11.7], [0.91, 5.14, 13.91], [1.82, 6.43, 16.14], [0.91, 5.15, 18.35], [0.92, 1.3, 30.83], [2.28, 3.23, 31.05], [0.92, 3.23, 28.83], [2.28, 1.3, 28.87], [0.92, 1.3, 26.8], [2.28, 3.23, 26.79], [0.92, 3.23, 24.74], [2.28, 1.3, 24.74], [0.92, 1.3, 22.67], [2.27, 3.22, 22.68], [0.87, 3.25, 20.62], [2.28, 1.3, 20.61], [0.92, 5.16, 30.83], [2.28, 7.09, 31.05], [0.92, 7.09, 28.83], [2.28, 5.16, 28.87], [0.92, 5.16, 26.8], [2.28, 7.09, 26.79], [0.92, 7.08, 24.74], [2.28, 5.16, 24.75], [0.92, 5.15, 22.7], [2.29, 7.08, 22.68], [0.96, 7.06, 20.63], [2.28, 5.16, 20.64]], "relaxed_positions_A": [[0.91, 1.29, 7.35], [2.73, 7.71, 9.47], [0.91, 1.29, 11.7], [0.0, 7.71, 13.91], [0.91, 1.29, 16.12], [2.67, 7.69, 18.32], [2.73, 3.86, 7.35], [1.82, 2.57, 9.47], [0.0, 3.86, 11.7], [1.82, 2.57, 13.91], [2.72, 3.85, 16.12], [1.88, 2.6, 18.32], [1.82, 6.43, 7.35], [0.91, 5.14, 9.47], [1.82, 6.43, 11.7], [0.91, 5.14, 13.91], [1.82, 6.43, 16.12], [0.91, 5.14, 18.33], [0.92, 1.3, 30.91], [2.28, 3.23, 31.13], [0.92, 3.22, 28.91], [2.28, 1.3, 28.94], [0.92, 1.3, 26.88], [2.28, 3.23, 26.87], [0.91, 3.23, 24.79], [2.28, 1.3, 24.79], [0.92, 1.3, 22.7], [2.27, 3.22, 22.71], [0.87, 3.25, 20.61], [2.28, 1.29, 20.64], [0.92, 5.16, 30.91], [2.28, 7.08, 31.13], [0.92, 7.08, 28.91], [2.28, 5.15, 28.94], [0.92, 5.15, 26.88], [2.28, 7.08, 26.87], [0.92, 7.08, 24.79], [2.28, 5.15, 24.8], [0.92, 5.15, 22.73], [2.29, 7.08, 22.71], [0.96, 7.06, 20.61], [2.28, 5.15, 20.67]], "largest_force_eV_per_A": 0.013}, "run_times": ["structure search with the learned potential PET-MAD and D3 (42 atoms): 86 s on 16 vCPUs (AMD EPYC).", "r²SCAN+rVV10 relaxation of a slab in our DFT code, 3 runs (18 to 42 atoms): 29 to 98 s each on 16 vCPUs (AMD EPYC, Intel Xeon).", "r²SCAN+rVV10 single point of a slab in our DFT code, 3 runs (18 to 42 atoms): 14 to 140 s each on 16 vCPUs (AMD EPYC, Intel Xeon)."]}